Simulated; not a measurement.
{"formula": "Ba2Pd4Ga3Ge", "space_group": "P-4m2", "property": "orbital make-up of the electronic states", "method": {"name": "r²SCAN, with Löwdin's projections of the states", "program": "our DFT code", "known_error": "In our tests on 61 crystals, our DFT code and VASP agreed within 0.05 eV on a centre and 1 point on a share nine times in ten, but another choice of orbitals often changes a share by 10 to 60% of itself, and typically moves a centre by 0.1 eV, or by 0.3 for an early metal's d and 0.7 for a metal's p."}, "notes": ["Our DFT code projects the states on free atoms' orbitals, made orthogonal by Löwdin's method, and our own script averages over energy, so counts and shares are approximate.", "A shell's centre is the mean energy of the middle 80% of its filled states, over all its element's atoms, and its marks are the means around their 10% and 90% points. Its count includes its share of the bonds, so a formally empty shell has one too.", "Energies are from the Fermi level, and states are counted down to −12 eV, or −17 for Ba 5p, Ga 4s, Ga 4p, Ge 4s and Ge 4p. A shell may have gaps between its marks, so its centre is a mean and needn't be a level. Weight in a distant band can pull a mark far out, and the centre too.", "Densities of states are of both spins, and are converged to about 5%, except beside narrow peaks and in dips. Those at the Fermi level are averaged over about 0.1 eV, so beside a steep edge they take in its tail.", "The rest of the states lies in shells that aren't named, such as most elements' outer s, or in no orbital, as between the atoms. Most metals' empty p shells aren't projected on, so their neighbours' counts and shares take in part of that weight.", "The empty d shell of Ba is projected on for the shares, and not for the counts.", "The d shell of Ba is wide enough to take in part of the neighbours' states, so its weight at the Fermi level can be too high.", "These states are calculated without spin–orbit coupling, which would split Ba 5p."], "structure": {"cell": {"a": 4.535, "c": 10.32}, "sites": [["Ba", "2g", 0, 0.5, 0.2488], ["Pd", "1a", 0, 0, 0], ["Pd", "1b", 0.5, 0.5, 0], ["Pd", "2g", 0, 0.5, 0.6229], ["Ga", "1c", 0.5, 0.5, 0.5], ["Ga", "2g", 0, 0.5, 0.8837], ["Ge", "1d", 0, 0, 0.5]], "relaxed_in": "r²SCAN", "starting_structure": "a calculated one from the Alexandria database"}, "values": {"filled_shells": {"Ba 5p": {"electrons_per_atom": 5.9, "centre_eV": -13.32, "lower_mark_eV": -13.5, "upper_mark_eV": -12.0}, "Pd 4d": {"electrons_per_atom": 9.3, "centre_eV": -3.2, "lower_mark_eV": -4.4, "upper_mark_eV": -2.1}, "Ga 4s": {"electrons_per_atom": 1.4, "centre_eV": -6.19, "lower_mark_eV": -7.7, "upper_mark_eV": -1.4}, "Ga 4p": {"electrons_per_atom": 2.2, "centre_eV": -2.55, "lower_mark_eV": -6.7, "upper_mark_eV": -0.3}, "Ge 4s": {"electrons_per_atom": 1.6, "centre_eV": -8.24, "lower_mark_eV": -9.5, "upper_mark_eV": -2.3}, "Ge 4p": {"electrons_per_atom": 2.9, "centre_eV": -2.66, "lower_mark_eV": -5.9, "upper_mark_eV": -0.3}}, "states_at_the_fermi_level_per_eV_per_atom": 0.53, "mean_states_per_eV_per_atom_in_ranges_from_the_fermi_level": {"−1.5 to 0 eV": 0.46, "−0.3 to 0 eV": 0.56, "0 to 0.3 eV": 0.46, "0 to 1.5 eV": 0.49}, "shares_at_the_fermi_level_percent": {"Ga 4p": 34, "Ba 5d": 20, "Pd 4d": 19, "Ge 4p": 14, "Ga 4s": 4, "Ge 4s": 1, "the rest": 8}, "states_at_the_fermi_level_per_eV_per_atom_of_its_element": {"Ba 5d": 0.53, "Pd 4d": 0.25, "Ga 4s": 0.076, "Ga 4p": 0.61, "Ge 4s": 0.031, "Ge 4p": 0.77}}, "ground_state": {"method": "r²SCAN", "program": "our DFT code", "energy_above_hull_meV_per_atom": 62, "magnetic_order": "none"}, "notes_on_the_results": {"notes": ["Within 1.5 eV of the Fermi level the density of states, per eV and atom and averaged over about 0.1 eV, is highest (0.59) at +0.85 eV. Within 1.5 eV of the Fermi level it is lowest (0.28) at the lower end of that range."]}, "run_times": {"this_property": ["Our DFT code, r²SCAN single point with density of states, 2 runs (10 atoms, 256 k-points, 1,575-point k-mesh for the density of states): 37 to 40 s each on 16 vCPUs (AMD EPYC).", "Of these, the runs added for the analysis of the shells (methods run: r²SCAN) used 11 vCPU-minutes.", "Of these, the runs added for the analysis of the Fermi level (methods run: r²SCAN) used 9.9 vCPU-minutes.", "A calculation may also rest on runs that weren't added for it."]}}